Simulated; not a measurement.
{"film": "amorphous Ga₂O₃", "defect": "one added H", "method": "Plane-wave PAW DFT in VASP 6.6.1, with the potentials In_d, Ga_d_GW, Zn, O and H, at 450 eV, in a periodic amorphous cell of about 72 metal atoms, made self-consistent at the one k-point (¼, ¼, ¼). Each run begins with a rough one in PBEsol, which in a charged cell gives a BRMIX warning, as it starts from neutral atoms. Every run is a single point at a structure that r²SCAN relaxed in our DFT code, in a cell that a learned potential had quenched. A defect's structure is a minimum from a search about one site. It needn't be the lowest there, nor its charge the stable one. The cell has one defect for about 100 O, and a uniform background cancels any charge. Its O are matched to the perfect film's by the least movement, which also names any vacant site, and a distance from the defect is from the nearest of that site and its H. r²SCAN and LAK are meta-GGAs, and HSE06 is a screened hybrid. A quadrupole coupling, as NMR sees it, is C_Q = eQV_zz/h, where V_zz is the largest principal value in size of the electric field gradient at the nucleus, with the atoms at rest and no spin. η is that tensor's asymmetry, from 0 to 1, and near 1 the sign of C_Q means little. Q is 2.85783 for ²H, −25.58 for ¹⁷O, 772 for ¹¹⁵In, 107 for ⁷¹Ga and 122 for ⁶⁷Zn, in mb (Pyykkö, Mol. Phys. 116, 1328, 2018), the last good to 8%. The cores are frozen, so their polarisation is left out. The atoms described are any H, any hydroxyl's O, the nearest metal to any H on metal and, where electrons are trapped, the nearby metal or pair of metals whose spheres gain most s electrons in r²SCAN. Beside an H, those must also match the metals that hold the electrons in our DFT code. If that leaves no O or no metal, the most changed one is added, which is that within 4 Å whose 1s level the defect moves most, up or down. In, Ga and Zn count as bonded to O within 2.65, 2.35 and 2.5 Å, and to H within 2.45, 2.2 and 2.25, and H to O within 1.3.", "film's_making": "The film is modelled by 8 cubic, periodic and stoichiometric cells of 180 atoms, with no surface and no hydrogen of their own. A learned potential cooled each from a melt, at 10 K/ps from 1,900 to 700 K, at no pressure. r²SCAN relaxed the cells to zero pressure, though a cube keeps a shear stress of about 1 GPa, and aged them: it put a vacancy (neutral, and +2) or a proton at each O, or a hydride beside each metal atom, relaxed, undid that and relaxed again, and kept any form that was over 0.04 eV lower with no O–O or metal–metal bond. A wider search can still find lower ones. A sputtered or ALD film isn't made so, and its structure may differ.", "known_errors": "Against PySCF's r²SCAN with all electrons in 11 small molecules, the gradients at In, Ga and Zn were on average 10 to 12% too small with the usual potentials, and 2 to 4% with semicore ones, which free the next s and p shells. With either they were about 4% too small at O, and 3% too large at H. In four cells of amorphous InGaZnO₄, semicore potentials raised In's by 10%, Ga's by 9% and Zn's by 4%. No value here is corrected for that. In five defects' cells with the usual potentials, a cutoff of 600 eV or four k-points moved an element's in r²SCAN by under 1% on average. No larger cell was tried, and no second code has repeated a film.", "lab_check": "Against seven measured couplings of Zn, Ga and O in crystalline oxides and hydroxides, r²SCAN's median miss was 20%, which misses our bar of 15%, LAK's 20% and HSE06's 18%. r²SCAN's were 20 to 26% too small at three Ga, 43% at the one Zn, and up to 17% too large at three O. With semicore potentials, which we tried afterwards, its median miss was 18%. We found none at In or H, or in a film.", "series": "Quadrupole couplings: added H atoms in amorphous Ga₂O₃", "cell": {"name": "cell 6, site 112", "atoms_with_no_defect": "Ga72 O108", "side_Å": 12.91, "film's_density_g/cm³": 5.26}, "charge": "+1", "hydrogen_is": "a hydroxyl", "atoms_within_4_Å_of_the_defect_or_described_below,_by_their_numbers_in_this_cell,_xyz_in_Å": "H 180: 0.00 0.00 0.00; O 113: 0.85 0.36 -0.28; O 85: -1.30 0.24 -1.58; Ga 44: 0.58 0.63 -2.22; Ga 8: 1.95 0.77 1.17; O 150: -1.77 0.67 1.94; Ga 2: -2.16 1.64 -0.73; O 93: -1.04 2.61 0.39; O 112: -1.28 -2.47 0.81; O 79: 2.19 -1.01 1.78; Ga 4: -1.79 -1.25 2.06; O 128: 1.03 1.47 2.53; O 105: 1.35 -2.80 -0.38; O 81: 1.18 -1.06 -2.75; Ga 40: -0.72 2.22 2.37; Ga 6: 0.47 -2.62 -2.02; Ga 47: 2.82 -1.95 0.30; Ga 24: -2.14 -0.99 -2.63; O 129: -1.39 -2.55 -2.03; O 171: 2.49 1.07 -2.36; O 178: -0.51 -1.22 3.39; O 167: 3.09 1.95 0.44; O 97: -0.05 1.97 -3.29; Ga 16: 0.19 -3.76 0.78; Ga 20: 1.19 -1.93 3.11", "nuclei": [{"nucleus": "²H of atom 180", "is": "a hydroxyl's H", "neighbours_(and_how_many_O_each_metal_has)": "nearest O at 0.967 and 2.06 Å; its O has Ga at 1.87 Å (4 O), Ga at 1.98 Å (5 O)", "C_Q_MHz": {"r²SCAN": 0.29, "LAK": 0.29, "HSE06": 0.292}, "η": {"r²SCAN": 0.08, "LAK": 0.08, "HSE06": 0.08}}, {"nucleus": "¹⁷O of atom 113", "is": "a hydroxyl's O", "neighbours_(and_how_many_O_each_metal_has)": "Ga at 1.87 Å (4 O), Ga at 1.98 Å (5 O); H at 0.967 Å", "from_the_defect_Å": 0.97, "in_the_perfect_film": "Ga at 1.81 Å (4 O), Ga at 1.89 Å (5 O), Ga at 2.19 Å (5 O)", "moved_from_there_Å": 0.58, "in_the_perfect_film_in_r²SCAN": {"C_Q_MHz": 5.63, "η": 0.47}, "C_Q_MHz": {"r²SCAN": 7.3, "LAK": 7.11, "HSE06": 7.45}, "η": {"r²SCAN": 0.74, "LAK": 0.85, "HSE06": 0.71}}, {"nucleus": "⁷¹Ga of atom 8", "is": "the most changed metal within 4 Å", "neighbours": "O at 1.78, 1.80, 1.87 and 1.90 Å; nearest metal Ga at 2.99 Å", "from_the_defect_Å": 2.41, "in_the_perfect_film": "O at 1.78, 1.81, 1.84 and 1.96 Å; nearest metal Ga at 2.77 Å", "moved_from_there_Å": 0.07, "in_the_perfect_film_in_r²SCAN": {"C_Q_MHz": 33.8, "η": 0.57}, "C_Q_MHz": {"r²SCAN": 24.6, "LAK": 24.6, "HSE06": 25.4}, "η": {"r²SCAN": 0.62, "LAK": 0.64, "HSE06": 0.64}}], "other_atoms_within_4_Å": {"columns": "the atom (and its neighbours), its distance from the defect in Å, C_Q in MHz in the perfect film in r²SCAN, the same here in r²SCAN, LAK and HSE06, and η here in r²SCAN", "rows": ["O 85 (Ga3) 2.06 6.32 5.45 5.14 5.64 0.44", "Ga 44 (5 O) 2.38 -17.2 -22.2 -22.3 -23.0 0.65", "O 150 (Ga3) 2.71 4.78 4.97 4.77 5.11 0.52", "Ga 2 (4 O) 2.81 7.5 -7.3 -7.3 -7.5 0.94", "O 93 (Ga3) 2.84 3.84 4.25 3.93 4.39 0.77", "O 112 (Ga3) 2.90 5.64 5.09 4.73 5.28 0.65", "O 79 (Ga3) 3.00 5.96 6.24 5.84 6.44 0.61", "Ga 4 (4 O) 3.01 32.6 32.8 32.9 33.8 0.21", "O 128 (Ga3) 3.10 5.63 5.49 5.09 5.71 0.05", "O 105 (Ga3) 3.13 5.39 5.74 5.34 5.96 0.41", "O 81 (Ga3) 3.17 4.31 4.34 4.05 4.49 0.17", "Ga 40 (5 O) 3.33 15.6 17.2 17.2 17.6 0.42", "Ga 6 (4 O) 3.34 9.1 10.4 10.4 10.5 0.36", "Ga 47 (4 O, was 5 O) 3.44 9.1 -5.8 -5.8 -6.1 0.97", "Ga 24 (4 O) 3.54 -13.8 -13.9 -13.7 -14.3 0.72", "O 129 (Ga3) 3.54 5.36 5.47 5.11 5.65 0.38", "O 171 (Ga3) 3.59 5.59 5.75 5.37 5.89 0.48", "O 178 (Ga3) 3.64 6.76 6.76 6.39 6.93 0.34", "O 167 (Ga3) 3.68 5.88 5.92 5.55 6.08 0.44", "O 97 (Ga3) 3.84 5.82 5.58 5.13 5.79 0.22", "Ga 16 (5 O) 3.84 -19.7 -26.5 -26.8 -27.8 0.24", "Ga 20 (4 O) 3.85 13.4 -8.9 -8.8 -9.2 0.48"]}, "run_times": ["r²SCAN ground state, with core levels and field gradients, in VASP, 2 runs (180 to 181 atoms): 604 to 647 s each on 16 vCPUs (AMD EPYC, Intel Xeon).", "LAK ground state, with core levels and field gradients, in VASP (181 atoms): 952 s on 16 vCPUs (AMD EPYC).", "HSE06 ground state, with core levels and field gradients, in VASP (181 atoms): 3,293 s on 16 vCPUs (Intel Xeon)."]}